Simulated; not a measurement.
{"formula": "CuBSe2", "space_group": "I-42d", "property": "spin–orbit splittings at the band edges", "method": {"name": "r²SCAN with spin–orbit coupling", "program": "dft", "known_error": "In our tests on 11 semiconductors with no atom heavier than tellurium, r²SCAN's split-off energies were typically 5% under the measured ones (in Carrier and Wei, arXiv:cond-mat/0403409), while its gaps are usually too narrow, and its spin splittings have had only one test against measurement (Sakano et al., arXiv:1205.3005)."}, "notes": ["The bands, and so the gap, were made self-consistent with spin–orbit coupling, with no atom moved.", "Coordinates of k are in the reciprocal axes of the conventional cell.", "The remaining notes are on the crystal's structure and ground state.", "r²SCAN puts Cu's and Ag's filled d levels too high, so such a compound's gap is typically 0.6 to 1.1 eV too narrow, and can close."], "values": {"r²SCAN_gap_without_the_coupling_eV": 1.71, "r²SCAN_gap_with_the_coupling_eV": 1.68, "valence_top_at": "near k = (0.03, 0.01, 0)", "conduction_bottom_at": "Γ", "valence_split_off_energy_eV": 0.17, "valence_spin_splitting_meV": 30, "valence_spin_splitting_coefficient_α_eV_Å": 0.49, "conduction_spin_splitting_meV": 0, "conduction_spin_splitting_coefficient_α_eV_Å": "under 0.05"}, "structure": {"cell": {"a": 5.287, "c": 9.67}, "sites": [["Cu", "4a", 0, 0, 0], ["B", "4b", 0, 0, 0.5], ["Se", "8d", 0.2964, 0.25, 0.125]], "relaxed_in": "r²SCAN", "starting_structure": "a calculated one from the Materials Project"}, "ground_state": {"method": "r²SCAN", "program": "dft", "energy_above_hull_meV_per_atom": 42, "magnetic_order": "none"}, "notes_on_the_results": {"notes": ["Without the coupling, the valence edge at Γ has three levels within 284 meV. With it, the second pair of levels there lies 245 meV lower than the first, and the third 377 meV lower. That fits one threefold level which the crystal field has split, with a split-off energy of 171 meV, though the levels' orbitals weren't examined.", "Without the coupling, the conduction edge isn't a threefold level that lies clear of the other bands, so it gets no split-off energy.", "Spins at the valence edge: the band's two branches lie 30 meV apart. The edge lies 0.032 Å⁻¹ from Γ, where time reversal makes them meet, and 7.4 meV higher than the band there. Near Γ they part by 2αk, with a linear coefficient α of 0.49 eV Å across [0 0 1] and next to nothing along it. The spins turn the opposite way to k as k goes round the point, in Dresselhaus's pattern. Their component along any one axis makes up at most 50% of their squared length, with each direction of k weighted by its splitting squared.", "Spins at the conduction edge: the band's two branches lie within 1 meV of each other. Near Γ they have no splitting that is linear in k, or one with a coefficient under 0.05 eV Å."]}, "run_times": {"this_property": ["r²SCAN+SOC single point with band energies (8 atoms, 75 k-points, with a search for the band edges): 28 s on 16 vCPUs (AMD EPYC)."]}}